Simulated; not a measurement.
{"formula": "CaCl2", "space_group": "Pnnm", "property": "band gap", "method": {"name": "HSE06, without phonons or spin–orbit coupling, but for the values that name the coupling", "program": "dft"}, "notes": ["The remaining notes are on the crystal's structure and ground state.", "A real form can lie above another if it is made at high pressure or temperature. DFT can also misrank two forms, as r²SCAN puts rutile above anatase, and hcp Co above bcc."], "caution": "The crystal's structure or ground state is in some doubt; see the notes after the results.", "structure": {"cell": {"a": 6.16, "b": 6.463, "c": 4.124}, "sites": [["Ca", "2a", 0, 0, 0], ["Cl", "4g", 0.2628, 0.3402, 0]], "relaxed_in": "r²SCAN+rVV10", "starting_structure": "a measured one from the Crystallography Open Database"}, "values": {"band_gap_eV": 7.06, "gap_type": "direct", "valence_top_at": "Γ", "conduction_bottom_at": "Γ", "least_direct_gap_eV": 7.06, "band_gap_with_spin_orbit_eV": 7.03}, "measured": ["Measured: band gap 10.5 eV (single crystal, XPS and quantum yield)."], "ground_state": {"method": "r²SCAN+rVV10", "program": "dft", "energy_above_hull_meV_per_atom": 10, "band_gap_eV": 6.03, "magnetic_order": "none"}, "notes_on_the_results": {"notes": ["The gap with spin–orbit coupling is HSE06's, less the 0.03 eV that the coupling takes from the gap in r²SCAN on this structure.", "The remaining notes are on the crystal's structure and ground state.", "The crystal lies 10 meV per atom above another structure of this formula, one built by analogy in space group Pbca."], "on_the_method": {"known_error": "In our tests on 19 halides to which it gave over 6 eV, HSE06 was 2 eV narrower than the measured gap on average."}}, "run_times": {"this_property": ["HSE06 single point with band energies (6 atoms, 45 k-points, bands at 7 k-points): 9 s on 16 vCPUs (AMD EPYC).", "r²SCAN single point, 2 runs (6 atoms): 8 s (54 k-points) and 14 s (240 k-points) on 4 vCPUs (AMD EPYC).", "r²SCAN single point with band energies, 2 runs (6 atoms, 54 k-points): 6 s (bands at 4 k-points) and 15 s (bands at 87 k-points) on 4 vCPUs (AMD EPYC).", "r²SCAN+SOC single point with band energies (6 atoms, 54 k-points, with a search for the band edges over many further k-points): 8 s on 16 vCPUs (AMD EPYC).", "Together these used 7.4 vCPU-minutes.", "Of these, the runs added for a study of the band edges with spin–orbit coupling (methods run: r²SCAN, r²SCAN+SOC) used 5.0 vCPU-minutes.", "A calculation may also rest on runs that weren't added for it."]}}